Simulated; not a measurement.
{"formula": "Mn15Si26", "space_group": "I-42d", "property": "relaxed structure and ground state", "method": {"name": "optB88-vdW", "program": "VASP 6.6.1", "in_general": "The crystal is relaxed with density functional theory in VASP, a plane-wave PAW code, using optB88-vdW, a nonlocal van der Waals functional, with spin. DFT starts from a learned potential's guess (PET-MAD or PET-OMat) where that lies near the starting structure, and from the starting structure too where the guess goes far. A few collinear magnetic orders are tried wherever a moment survives, and the relaxation keeps the starting symmetry unless such an order lowers it. All this is at 0 K, for perfectly ordered crystals, without zero-point energy, spin–orbit coupling or a Hubbard U. VASP gives the energies, forces and stresses, and our own optimiser moves the atoms and the cell, with the stress corrected for the finite cutoff.", "caveats": ["This functional's exchange is a GGA's, which makes a magnetic insulator's gap far too narrow, or closes it. In our test rev-vdW-DF2 gave NiCl₂ 1.0 eV, where HSE06 gave 4.2."]}, "notes": ["This functional's exchange is a GGA's, which makes a magnetic insulator's gap far too narrow, or closes it. In our test rev-vdW-DF2 gave NiCl₂ 1.0 eV, where HSE06 gave 4.2."], "structure": {"cell": {"a": 5.506, "c": 65.365}, "sites": [["Mn", "4a", 0, 0, 0], ["Mn", "8c", 0, 0, 0.0662], ["Mn", "8c", 0, 0, 0.1336], ["Mn", "8c", 0, 0, 0.1987], ["Mn", "8c", 0, 0, 0.2673], ["Mn", "8c", 0, 0, 0.3318], ["Mn", "8c", 0, 0, 0.4011], ["Mn", "8c", 0, 0, 0.4652], ["Si", "8d", 0.3449, 0.25, 0.125], ["Si", "16e", 0.155, 0.6979, 0.2197], ["Si", "16e", 0.1548, 0.2131, 0.8955], ["Si", "16e", 0.155, 0.731, 0.4897], ["Si", "16e", 0.1631, 0.1684, 0.4329], ["Si", "16e", 0.1566, 0.1857, 0.1647], ["Si", "16e", 0.1594, 0.6759, 0.9512]], "relaxed_in": "optB88-vdW", "starting_structure": "a measured one from the Crystallography Open Database", "before_relaxation": {"space_group": "I-42d", "cell": {"a": 5.531, "c": 65.311}, "sites": [["Mn", "4a", 0, 0, 0], ["Mn", "8c", 0, 0, 0.0653], ["Mn", "8c", 0, 0, 0.133], ["Mn", "8c", 0, 0, 0.1996], ["Mn", "8c", 0, 0, 0.2669], ["Mn", "8c", 0, 0, 0.3326], ["Mn", "8c", 0, 0, 0.4013], ["Mn", "8c", 0, 0, 0.4644], ["Si", "8d", 0.3479, 0.25, 0.125], ["Si", "16e", 0.1485, 0.6811, 0.2189], ["Si", "16e", 0.1523, 0.2256, 0.8937], ["Si", "16e", 0.1555, 0.7161, 0.4881], ["Si", "16e", 0.1566, 0.1657, 0.432], ["Si", "16e", 0.1591, 0.1878, 0.1652], ["Si", "16e", 0.1642, 0.6833, 0.952]]}}, "values": {"volume_Å3_per_atom": 12.08, "density_g_per_cm3": 5.21, "formation_energy_eV_per_atom": -0.303, "band_gap_eV": 0.0, "magnetic_order": "ferromagnetic", "net_spin_moment_μB_per_formula_unit": 0.58, "largest_atomic_spin_moment_μB": 0.12}, "measured": ["The calculation began from the structure of COD 2310427 (Knott et al., Acta Crystallographica, 1967)."], "notes_on_the_results": {"notes": ["Relaxed Mn₁₅Si₂₆: space group I-42d, 82 atoms in the primitive cell, 12.08 Å³ per atom, 5.21 g/cm³", "Neighbours: Mn1, Mn3, Mn5, Mn7 and Mn8 have 8 Si at 2.30 to 2.54 Å and 4 Mn at 2.96 to 2.98 Å. Mn2 has 10 Si (4 at 2.29 to 2.30 and 6 at 2.60 to 2.89 Å) and 4 Mn (2 at 2.92 and 2 at 2.94 Å). Mn4 and Mn6 have 8 Si at 2.28 to 2.60 Å and 4 Mn at 2.92 to 2.97 Å. Si1 has 4 Mn (2 at 2.35 and 2 at 2.41 Å) and 6 Si (2 at 2.70, 2 at 2.81 and 2 at 2.83 Å). Si2 has 5 Mn at 2.32 to 2.72 Å and 4 Si at 2.49 to 2.77 Å. Si3 has 5 Mn (4 at 2.33 to 2.50 and 1 at 2.89 Å) and 7 Si at 2.55 to 2.90 Å. Si4 has 4 Mn at 2.34 to 2.45 Å and 4 Si (1 at 2.62, 1 at 2.76 and 2 at 2.77 Å). Si5 and Si7 have 5 Mn at 2.28 to 2.60 Å and 5 Si at 2.44 to 2.76 Å. Si6 has 5 Mn at 2.30 to 2.60 Å and 7 Si at 2.46 to 2.94 Å.", "Formation energy: −0.303 eV per atom, from antiferromagnetic γ-Mn (space group I4/mmm, not its usual form) and Si (space group Fd-3m).", "Magnetism: undecided, since a doubled cell would be over our limit of 80 atoms, and so no order that alternates from cell to cell was tried. The results here are for the lowest order that was found without doubling the cell, which is ferromagnetic, with a net moment of 0.58 μB per formula unit (μ₀M = 0.014 T). There too, the lowest states are too close to rank with confidence. The moments within atomic spheres, whose radii are about 0.4 of each atom's shortest bond and so grow with it, are Mn2 0.12, Mn4 0.10, Mn6 0.06, Mn8 0.03 μB. DFT often gives a metal weak moments that the real one lacks, so these may not be real.", "This is the lowest state found from 11 collinear starts. With each relaxed and with the full k-points, the best other state, which has no moments, lies 0.7 meV per magnetic atom higher. The atoms that count as magnetic here are 2/5 of the Mn.", "Band gap (optB88-vdW): none, so it is a metal. Its Fermi level lies about 0.1 eV below a gap of about 0.7 eV, with 2 holes between them for every 82 atoms. The density of states at the Fermi level, averaged over about 0.1 eV, is 0.44 per eV per atom. Its spin polarisation is 46%, in favour of the minority spin. It is on the verge of being a half-metal, and isn't counted as one: the majority spin has a gap of 0.85 eV, with the Fermi level within 0.05 eV of its lower edge."]}, "run_times": {"this_calculation": ["The learned potential PET-OMat, first guess at the structure, which DFT may not use (82 atoms): 13 s on 4 vCPUs (AMD EPYC).", "VASP, optB88-vdW single point, 15 runs (82 atoms): from 19 min (49 k-points, light settings) to 8.1 h (49 k-points, spin-polarised, light settings) on 32 vCPUs, summing to 22 h.", "The learned potential PET-OMat, finite-difference Hessian to precondition DFT's relaxation, 4 runs (82 atoms): 16 to 36 s each on 4 vCPUs, summing to 93 s.", "VASP, optB88-vdW relaxation, 4 runs (82 atoms, 49 k-points, spin-polarised): from 3.0 h (4 steps) to 6.0 h (9 steps) on 32 vCPUs, summing to 21 h.", "VASP, optB88-vdW single point with band energies (82 atoms, 49 k-points, bands at 70 k-points, spin-polarised): 5.5 h on 32 vCPUs (Intel Xeon).", "Together these used 1555 vCPU-hours."]}}